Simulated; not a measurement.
{"property": "migration barrier of a dopant or an impurity", "host": "TiO2", "host_structure": "rutile", "guest": "Au", "defect": "interstitial Au", "charge": 3, "unpaired_electrons": 0, "choice_of_charge": "A rough first look in r²SCAN tried the charges +3, +1 and −1, and set aside −1, for which it had no lowest form that held its carriers. This one was taken as the lowest of the rest over part of the gap. It needn't be the stable one at a given Fermi level.", "definition": "The highest point of the lowest path that was found on which the guest can travel without end in at least one direction, counted from the defect's lowest form (a form is a relaxed local minimum), at a fixed charge and spin. As for diffusion in equilibrium, the path needn't pass through that form, though a guest that starts there has to get out of it first. The guest may take a host atom's site while that atom stays beside it (within 3.3 Å for the lowest form, unless the path has a lower one, and about 4.5 Å on the way, or 0.3 Å more in the larger cell). It leaves out the energy to form the defect, and any trapping at others.", "method": "Plane-wave PAW DFT in our DFT code, on the host's r²SCAN lattice, with the supercell fixed and all atoms free. Forms were relaxed from many starts and joined by climbing-image elastic bands, in r²SCAN at 420 eV, in 72 sites with one mean-value k-point. The search then went on from its low forms and hops in 270 sites with one mean-value k-point. In all it took 88 relaxations and 84 bands in r²SCAN. r²SCAN's barrier is from single points on the deciding structures, at 520 eV with 2×2×2 k-points. HSE06's adds to each of those the change from r²SCAN to HSE06 in the 72-site cell, where both relaxed the forms and the bands. HSE06 had no search of its own. The barrier has no spin polarisation. Single points at 420 eV, with the searches' k-points, then tested the lowest form and the highest saddle against r²SCAN's triplet and, if that lay under 2.5 eV above, against a start with opposite spins. Warnings about magnetism can come from those. A charged cell has a uniform background, and no correction, which would nearly cancel in a barrier. There is no zero-point, thermal, spin–orbit or added dispersion term.", "known_errors": "Against measured barriers of interstitials, r²SCAN missed 13 in covalent semiconductors, mostly silicon, by 0.11 eV on average (at worst 0.75 too low); 5 of H, Li and He in TiO₂, SnO₂ and In₂O₃ by 0.42 eV on average (at worst 1.15 too low); and 10 loosely measured ones, most in nitrides, by 0.43 eV on average (at worst 1.15 too low). HSE06 did about as well. None was of a halogen or in HfO₂, ZrO₂ or Al₂O₃, and a measured barrier can include trapping or be along a harder direction. The search can miss a lower form or path. A second one, with other random starts and twice the effort, moved 3 of 97 barriers by over 0.1 eV. VASP, on the same structures, came within 0.02 eV of 18 r²SCAN barriers of closed-shell defects in hosts with a gap, on average, and 0.11 at worst.", "doubts": ["Some of these results are doubtful; see the notes after them."], "migration_barrier_eV": {"r2SCAN": 0.87, "HSE06": 0.93}, "r2SCAN_barrier_is_for_travel": "along [0 0 1]", "directions": {"about": "These are r²SCAN's as relaxed, and those by extent count from form A. Directions and planes are in the conventional cell, and stand for their equivalents, which together may span more dimensions than one path does. All but the lowest had a lighter search, and so are upper bounds.", "r2SCAN_barriers_by_extent_of_travel_eV": {"along [0 0 1]": 0.87, "in all three dimensions": 1.12}}, "path": {"about": "Structures and energies here are r²SCAN's as relaxed, before the final single points, and energies count from form A. A letter stands for all of a form's copies by symmetry, and a hop may be taken either way. Up to five of the lowest forms are listed, with those on the path. Other atoms than those named may lie well off their sites.", "forms": {"A": {"r2SCAN_energy_eV": 0.0, "is": "Au between the sites. Nearest to the guest are 4 O at 1.95 to 2.03 Å."}, "B": {"r2SCAN_energy_eV": 0.34, "is": "Au between the sites, with a displaced Ti atom 3.0 Å from it. Nearest to the guest are 4 O at 1.93 to 2.17 Å."}, "C": {"r2SCAN_energy_eV": 0.4, "is": "Au between the sites. Nearest to the guest are 4 O at 1.94 to 2.07 Å and 1 O at 2.42 Å."}, "D": {"r2SCAN_energy_eV": 0.49, "is": "Au on a site of Ti, with a displaced Ti atom 2.8 Å from it. Nearest to the guest are 5 O at 1.99 to 2.23 Å and 1 O at 2.43 Å."}, "E": {"r2SCAN_energy_eV": 0.56, "is": "Au on a site of Ti, with a displaced Ti atom 2.7 Å from it. Nearest to the guest are 4 O at 1.98 to 2.05 Å and 1 O at 2.35 Å."}}, "hops": [{"hop": 1, "between": ["A", "A"], "largest_moves": "Au by 1.5 Å", "r2SCAN_energies_along_it_eV": [0.0, 0.41, 0.87, 0.41, 0.0], "is_the_highest": true}], "a_sequence_of_hops_that_repeats": [1], "at_the_highest_saddle": "Nearest to the guest are 4 O at 2.00 Å."}, "r2SCAN_as_relaxed_by_sites_in_the_supercell_eV": {"72": 0.88, "270": 0.87, "72, for the larger cell's form and saddle": 0.89}, "structures": {"about": "The cells are the host's r²SCAN ones. The atoms are those within 4.5 Å of the guest, in Å from it, as r²SCAN relaxed them. The saddle needn't lie beside the lowest form.", "space_group": "P4_2/mnm (136)", "conventional_cell_ang": [[4.597, 0.0, 0.0], [0.0, 4.597, 0.0], [0.0, 0.0, 2.953]], "supercell_ang": [[13.791, 0.0, 0.0], [0.0, 13.791, 0.0], [0.0, 0.0, 14.767]], "lowest_form": ["Au 0.00 0.00 0.00", "O -1.09 -1.61 -0.01", "O 1.09 1.61 0.01", "O -1.33 0.84 -1.28", "O 1.33 -0.84 1.28", "O -1.58 1.03 1.55", "O 1.58 -1.03 -1.55", "Ti 2.71 0.01 -0.02", "Ti -2.71 -0.01 0.02", "Ti -0.03 -2.53 1.52", "Ti 0.03 2.54 -1.52", "Ti 0.02 -2.53 -1.55", "Ti -0.02 2.53 1.55", "O -0.89 -1.40 2.91", "O 0.90 -3.22 0.00", "O -0.90 3.22 0.00", "O 0.88 1.40 -2.91", "O 0.87 1.41 2.91", "O -0.87 -1.41 -2.91", "Ti 2.24 -0.06 -2.93", "Ti -2.24 0.06 2.93", "O 3.27 0.87 1.52", "O -3.27 -0.87 -1.52", "O 3.26 0.90 -1.54", "O -3.26 -0.90 1.54", "Ti 2.27 0.08 3.00", "Ti -2.27 -0.08 -3.00", "O 3.80 -1.41 0.00", "O -3.81 1.41 0.00", "O 1.38 3.77 1.49", "O -1.38 -3.77 -1.49", "O -1.40 -3.77 1.49", "O 1.40 3.77 -1.49", "O 0.91 -3.20 2.97", "O -0.91 3.20 -2.97"], "highest_saddle": ["Au 0.00 0.00 0.00", "O 1.60 -1.06 0.58", "O 1.06 1.60 -0.58", "O -1.60 1.06 0.58", "O -1.05 -1.60 -0.58", "O 0.89 1.42 2.17", "O -1.42 0.89 -2.17", "O 1.42 -0.89 -2.17", "O -0.89 -1.42 2.17", "Ti -2.67 0.01 -0.76", "Ti -0.02 -2.67 0.76", "Ti 0.02 2.67 0.76", "Ti 2.67 -0.01 -0.76", "Ti -2.41 -0.02 2.28", "Ti -0.02 2.41 -2.28", "Ti 2.41 0.02 2.28", "Ti 0.02 -2.41 -2.28", "O -0.89 3.26 -0.77", "O -3.26 -0.89 0.77", "O 3.26 0.89 0.77", "O 0.89 -3.26 -0.77", "O -1.39 0.88 3.67", "O 0.88 1.39 -3.67", "O -0.88 -1.39 -3.67", "O 1.39 -0.88 3.67", "O -0.90 3.23 2.28", "O -3.23 -0.90 -2.28", "O 0.90 -3.24 2.28", "O 3.24 0.90 -2.28", "O -3.84 1.39 -0.76", "O 1.39 3.84 0.76", "O 3.84 -1.39 -0.76", "O -1.39 -3.84 0.76", "Ti -2.19 0.02 -3.65", "Ti 2.19 -0.03 -3.65", "Ti 0.03 2.19 3.65", "Ti -0.03 -2.20 3.65"]}, "notes_on_the_results": {"doubts": ["The test that the top is a first-order saddle didn't settle."]}, "warnings_in_any_run_including_those_set_aside": {"cutoff_below_recommended": "The cutoff of 420 eV is below the recommended 500 eV.", "changed_orbitals": "An atom's p, d or f electrons moved to other orbitals or atoms between two SCF runs.", "neb_end_point": "The last end point is at least 0.399 eV higher than another geometry on the same side of the energy maximum, so the barrier from this end point is underestimated.", "neb_electronic_states": "The barrier may be based on energies from two different electronic states.", "barrier_in_doubt": "The path is highest at an end point, so it has no barrier, to the accuracy of force_tolerance.", "lost_moment": "An atom or the cell lost its initial magnetic moment."}, "run_times": ["a first look at one charge, with several r²SCAN relaxations side by side, in our DFT code (73 atoms): 291 s on 16 vCPUs (AMD EPYC).", "a stretch of the search, which is many r²SCAN relaxations and elastic bands, in our DFT code, 4 runs (73 to 271 atoms): 4,768 to 6,963 s each on 16 vCPUs (AMD EPYC).", "r²SCAN single point, in our DFT code, 2 runs (73 atoms): 15 to 24 s each on 16 vCPUs (AMD EPYC).", "r²SCAN single point, at the higher cutoff and on the finer mesh, in our DFT code, 2 runs (271 atoms): 392 to 423 s each on 16 vCPUs (AMD EPYC).", "relaxations in r²SCAN and then in HSE06, in our DFT code (73 atoms): 68 s on 16 vCPUs (AMD EPYC).", "elastic bands in r²SCAN and then in HSE06, with their ends' relaxations, in our DFT code (73 atoms): 398 s on 16 vCPUs (AMD EPYC).", "HSE06 single point, in our DFT code (73 atoms): 47 s on 16 vCPUs (AMD EPYC).", "r²SCAN single points that test a closed shell against spin-polarised states, in our DFT code (271 atoms): 1,010 s on 16 vCPUs (AMD EPYC).", "r²SCAN and HSE06 single points that test a closed shell against spin-polarised states, in our DFT code, 2 runs (73 atoms): 232 to 288 s each on 16 vCPUs (AMD EPYC)."]}